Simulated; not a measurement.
{"material": "A free film of polar orthorhombic (Pca2₁) Hf0.5Zr0.5O2 with (111) faces, 2 layers of cations thick, at its crystal's own lattice, with 4 × (O replaced by 2 F) on each face of the cell", "series": ["A free film of polar orthorhombic (Pca2₁) Hf0.5Zr0.5O2 with (111) faces, 2 layers of cations thick, at its crystal's own lattice, with both faces ended alike. What changes is the ending.", "A free film of polar orthorhombic (Pca2₁) Hf0.5Zr0.5O2 with (111) faces, at its crystal's own lattice, with 4 × (O replaced by 2 F) on each face of the cell. What changes is the thickness.", "A free film of a compound in the phase polar orthorhombic (Pca2₁) with (111) faces, 2 layers of cations thick, at its crystal's own lattice, with 4 × (O replaced by 2 F) on each face of the cell. What changes is the compound.", "A free film of Hf0.5Zr0.5O2 with faces that come from the fluorite cube's {111}, 2 layers of cations thick, at its crystal's own lattice, with 4 × (O replaced by 2 F) on each face of the cell. What changes is the phase and its face."], "method": "Plane-wave PAW DFT in VASP 6.6.1, with static nuclei and a 600 eV cutoff, on a neutral periodic film of Hf4Zr4F16O8 with 14 Å of vacuum and a dipole correction. It was cut from the crystal's r²SCAN+rVV10 structure (indexed on a cell of 5.248, 5.039 and 5.061 Å at 90.0°, 90.2° and 90.0°), with a face of 7.142 × 7.275 Å at 60.9°. Hf and Zr fill alternate planes, which cross the film. Energies are on a 1×2 k-mesh that is shifted off Γ. Levels are on a 2×2 one with Γ, which can miss a band's edge, and so are HSE06's energies, as differences from r²SCAN+rVV10's. One-shot HSE06 is HSE06's energy and levels on r²SCAN+rVV10's orbitals, without self-consistency. There is no vibrational energy, substrate or electrode. The learned potential PET-MAD, with an electrostatic term of ours, relaxed 1687 arrangements of a face on 1 cut of the crystal, with the inside held, and then 87 whole films. It also relaxed 14 starts made from the forms that like films take at another thickness or strain, in a smaller cell or in a like compound, or from its own with Hf and Zr exchanged. This film comes from such a start. With steps from PET-MAD, r²SCAN+rVV10 relaxed 4 structures, and this is the lowest that keeps the phase. The others ended -0.01, +0.07 and +1.68 eV from it. No larger cell was searched, and no other phase unless this film or a like one fell into it. Every atom was free, with no symmetry. The other functionals' values are single points on that structure and on its crystal's. By our own marks, a film keeps its phase if at most a twentieth of its middle layers' bonds break, as few are new, and as vectors they lie within 0.35 Å of the crystal's on average. A bond that moves by over 1.2 Å counts as broken.", "known_errors": ["We have no measured energy for this sort of ending.", "The crystals' ionisation energies in HSE06, one-shot or self-consistent, against 9 from photoemission on oxides and GaN: 7% off on average (our mark is 10%), and 3 are too large in size; the changes between them are 71% off (mark 50%), and 24 of 27 go the right way. This missed our marks.", "A search with twice the effort, from another seed, found a lower form, by over 0.02 J/m², in 3 of 34 films with an ending or moved ions that keep their phase. The largest gain was 0.09 J/m², or 8% of their mean surface energy.", "The records give the forms so found, but a film with no such start may have missed as much.", "In PBEsol, Quantum ESPRESSO's energies for each area differ from VASP's by 1.1% on average, in 82 of our bare films.", "On average over the 306 of our bare Hf0.5Zr0.5O2 films that had both, one-shot HSE06 differs from self-consistent HSE06 by 0.2% in the energy for each area, +0.05 eV (+0.6%) in the ionisation energy and +0.13 eV (+2.4%) in the gap."], "doubts": ["Some of these results are doubtful; see the notes after them."], "thickness_at_the_crystal's_density_nm": 0.59, "r²SCAN+rVV10_phase": "Of the 20 bonds that its middle has as cut, it has broken 0, and it has made 0 new. As vectors they lie 0.30 Å from the crystal's. The coordination there is 6.0. So it keeps its phase.", "energies": {"about": "The film's energy over that of its crystal and the gases, for the area of its two faces, so it's their mean. The cell takes up 16 HF and gives off 8 H2O, as free molecules at 0 K.", "excess_energy_J_per_m2": {"r²SCAN+rVV10": -1.082, "r²SCAN": -1.26, "PBEsol": -1.037, "LDA": -1.124, "one-shot HSE06": -1.161, "HSE06": -1.168}, "the_compound's_usual_phase": "monoclinic (P2₁/c)", "the_film's_energy_over_that_phase's_crystal_and_the_gases_meV_per_cation": {"r²SCAN+rVV10": -727.5, "r²SCAN": -837.5, "PBEsol": -678.9, "LDA": -752.7, "one-shot HSE06": -756.3, "HSE06": -760.5}, "its_own_crystal's_part_of_that_meV_per_cation": {"r²SCAN+rVV10": 38.7, "r²SCAN": 54.6, "PBEsol": 55.2, "LDA": 43.3, "one-shot HSE06": 66.1, "HSE06": 66.5}, "coverage": "8.81 × (O replaced by 2 F) per nm²", "energy_of_the_change_from_the_bare_film_eV": {"for": "each (O replaced by 2 F)", "r²SCAN+rVV10": -1.85, "r²SCAN": -1.813, "PBEsol": -1.61, "LDA": -1.84, "one-shot HSE06": -1.664, "HSE06": -1.667, "methods_agree_on_the_sign": "yes"}}, "r²SCAN+rVV10_stress": {"about": "The film's stress beyond its crystal's, as the mean of its two faces. It's positive where a face would shrink, and x is along the cell's first axis.", "excess_stress_N_per_m": {"xx": -1.6, "yy": -1.27, "xy": 0.52}}, "r²SCAN+rVV10_polarisation": {"the_crystal's_bound_charge_by_formal_charges": "0.87 e on each face of the cell (31 μC/cm²), positive on the bottom", "cations'_mean_shift_against_the_anions_along_x_y_and_the_normal_A": {"in_the_crystal": [0.204, -0.127, -0.16], "in_the_film's_middle": [0.076, 0.039, -0.095]}, "about_that_shift": "The film's is only rough, and can be about 0.1 Å off. It's taken from the anions that are bonded to its middle cations, so it weighs them unevenly and takes in the next layers too."}, "levels_eV": {"the_top's_vacuum_over_the_bottom's": {"r²SCAN+rVV10": 0.11, "r²SCAN": 0.11, "PBEsol": 0.1, "LDA": 0.1, "HSE06": 0.12}, "about_the_edges": "Against the vacuum beside each face. The film's own edges are its last filled and first empty levels, wherever in the film they lie. The crystal's edges are those of the bulk, placed by the mean potential at the middle layers' cations, so they leave out surface states and confinement.", "the_film's_own_edges": {"r²SCAN+rVV10": {"top": {"ionisation_energy": 9.51, "electron_affinity": 4.04}, "bottom": {"ionisation_energy": 9.4, "electron_affinity": 3.93}, "gap": 5.47}, "one-shot HSE06": {"top": {"ionisation_energy": 10.28, "electron_affinity": 3.51}, "bottom": {"ionisation_energy": 10.17, "electron_affinity": 3.4}, "gap": 6.77}, "HSE06": {"top": {"ionisation_energy": 10.4, "electron_affinity": 3.73}, "bottom": {"ionisation_energy": 10.28, "electron_affinity": 3.61}, "gap": 6.67}}, "the_crystal's_edges": {"r²SCAN+rVV10": {"top": {"ionisation_energy": 9.09, "electron_affinity": 4.54}, "bottom": {"ionisation_energy": 8.98, "electron_affinity": 4.43}, "gap": 4.55}, "one-shot HSE06": {"top": {"ionisation_energy": 9.84, "electron_affinity": 4.06}, "bottom": {"ionisation_energy": 9.73, "electron_affinity": 3.95}, "gap": 5.78}, "HSE06": {"top": {"ionisation_energy": 9.96, "electron_affinity": 4.27}, "bottom": {"ionisation_energy": 9.84, "electron_affinity": 4.15}, "gap": 5.69}}, "change_in_the_crystal's_ionisation_energy_from_the_bare_film_as_the_faces'_mean": {"r²SCAN+rVV10": 1.79, "one-shot HSE06": 1.79, "HSE06": 1.94, "methods_agree_on_the_sign": "yes"}}, "r²SCAN+rVV10_structure": {"about": "Coordinations are Hoppe's effective ones, with their weighted bond lengths. An anion's charge is Bader's, with its hydrogens'. A face's anions are those down to 1.2 Å under its outer layer of cations.", "space_group_within_0.05_A": "P1", "its_cut_leaves_two_like_faces": false, "the_crystal": {"coordination": 6.8, "bond_A": 2.139, "bader_charge_e": 2.67, "anions": ["4 O on 3 cations at 2.11 Å, -1.33 e", "4 O on 4 cations at 2.18 Å, -1.35 e"]}, "layers_of_cations_from_the_top": {"coordination": [6.1, 6.0], "bond_A": [2.059, 2.063], "bader_charge_e": [2.76, 2.74]}, "each_face's_anions_and_any_foreign_ones_inside": {"top": ["2 F on 1 cation at 1.89 Å, -0.66 e", "6 F on 2 cations at 2.14 Å, -0.74 e", "3 O on 3 cations at 2.06 Å, -1.28 e", "1 O on 4 cations at 2.26 Å, -1.36 e"], "bottom": ["2 F on 1 cation at 1.89 Å, -0.66 e", "5 F on 2 cations at 2.12 Å, -0.74 e", "1 F on 3 cations at 2.29 Å, -0.77 e", "2 O on 3 cations at 2.08 Å, -1.29 e", "1 O on 4 cations at 2.20 Å, -1.33 e"]}, "cell_A": [[7.142, 0.0, 0.0], [3.541, 6.355, 0.0], [0.0, 0.0, 23.3]], "fractional_positions": {"F": "0.9102 0.8543 0.7001; 0.6756 0.6802 0.6724; 0.0433 0.2518 0.6677; 0.6680 0.2202 0.6408; 0.4815 0.9938 0.6022; 0.0313 0.9490 0.5959; 0.4736 0.5754 0.5867; 0.2774 0.3196 0.5427; 0.1132 0.2399 0.4596; 0.9190 0.0265 0.4235; 0.4123 0.6865 0.4075; 0.9729 0.5910 0.4061; 0.7685 0.3861 0.3719; 0.7771 0.9172 0.3335; 0.4109 0.3605 0.3223; 0.5717 0.7162 0.2999", "Zr": "0.7815 0.8907 0.6267; 0.7943 0.4186 0.6244; 0.4661 0.5788 0.4990; 0.4776 0.0508 0.4958", "O": "0.9072 0.6054 0.5852; 0.8325 0.3328 0.5365; 0.7554 0.9724 0.5308; 0.3106 0.9064 0.5156; 0.1423 0.6891 0.4956; 0.6762 0.6874 0.4749; 0.5189 0.3117 0.4566; 0.5060 0.0111 0.4081", "Hf": "0.9983 0.0246 0.5072; 0.9841 0.5287 0.5008; 0.6244 0.1983 0.3763; 0.6678 0.7156 0.3755"}}, "notes_on_the_results": {"doubts": ["By formal charges, the crystal's polarisation and any moved ions leave over 11 μC/cm² on each face. So its energy and stress include those of the field and the changed polarisation throughout it, and aren't its faces' own.", "It was cut through a plane of cations, which left at least one face grooved or stepped, with its outer plane only partly filled. Its layers here are equal groups of cations in order of their heights as cut, and one may span two planes. It's so thin that our marks say little about its phase.", "It lies on another cut of the crystal than the one that breaks the fewest bonds, on which it ended higher or left its phase. Like films may lie on either cut, and a difference between them can be mainly due to that.", "The bare film that its change counts from lies on another cut of the crystal, so that change includes rearranging the film from one cut to the other.", "Its polar shift is only rough, and can be off by up to 40% of the crystal's. It's taken from its middle cations' bonded anions alone, as the film is too thin or too rearranged for their whole cages."]}, "run_times": ["a crystal's r²SCAN+rVV10 relaxation in VASP, with steps from PET-MAD, 5 runs (12 to 24 atoms): 246 to 776 s each on 16 vCPUs (AMD EPYC, Intel Xeon).", "a search of the faces with the learned potential PET-MAD, 5 runs (24 to 32 atoms): 130 to 555 s each on 16 vCPUs (AMD EPYC, Intel Xeon).", "a film's r²SCAN+rVV10 relaxation in VASP, with steps from PET-MAD (24 atoms): 508 s on 8 vCPUs (AMD EPYC).", "a film's r²SCAN+rVV10 relaxation in VASP, with steps from PET-MAD, 4 runs (32 atoms): 427 to 519 s each on 16 vCPUs (AMD EPYC, Intel Xeon).", "relaxations with the learned potential PET-MAD, 5 runs (24 to 32 atoms): 21 to 59 s each on 8 vCPUs (AMD EPYC, Intel Xeon).", "a film's single points in VASP, in r²SCAN+rVV10, r²SCAN, PBEsol and the LDA, with Bader's charges by critic2 (32 atoms): 478 s on 16 vCPUs (AMD EPYC).", "a film's one-shot HSE06 single point in VASP, after one in r²SCAN+rVV10, 2 runs (24 to 32 atoms): 212 to 480 s each on 16 vCPUs (AMD EPYC, Intel Xeon).", "a film's HSE06 single point in VASP, after one in r²SCAN+rVV10 (32 atoms): 2,361 s on 32 vCPUs (AMD EPYC).", "a crystal's single points in VASP, in r²SCAN+rVV10, r²SCAN, PBEsol and the LDA, with Bader's charges by critic2 (12 atoms): 248 s on 8 vCPUs (AMD EPYC).", "a crystal's one-shot HSE06 single point in VASP, after one in r²SCAN+rVV10, 3 runs (12 atoms): 174 to 248 s each on 8 vCPUs (AMD EPYC).", "a crystal's HSE06 single point in VASP, after one in r²SCAN+rVV10, 3 runs (12 atoms): 929 to 1,592 s each on 32 vCPUs (AMD EPYC).", "a crystal's single points in VASP, in r²SCAN+rVV10, r²SCAN, PBEsol and the LDA, with Bader's charges by critic2, 2 runs (12 atoms): 169 to 322 s each on 16 vCPUs (AMD EPYC).", "a film's single points in VASP, in r²SCAN+rVV10, r²SCAN, PBEsol and the LDA, with Bader's charges by critic2 (24 atoms): 509 s on 8 vCPUs (AMD EPYC).", "a film's HSE06 single point in VASP, after one in r²SCAN+rVV10 (24 atoms): 1,922 s on 16 vCPUs (AMD EPYC).", "a molecule's r²SCAN+rVV10 relaxation in VASP, and its single points in the other functionals, 2 runs (2 to 3 atoms): 457 to 496 s each on 16 vCPUs (AMD EPYC)."]}